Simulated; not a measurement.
{"formula": "ScAlCO", "space_group": "R-3m", "property": "refractive index and optical absorption", "method": {"name": "r²SCAN by independent particles, moved to HSE06's gap, without excitons, local fields, phonons or spin–orbit coupling", "program": "dft", "known_error": "In our tests on 54 crystals with direct gaps over 1.2 eV, it missed the refractive index measured below the gap by 3% on average, while Abbe numbers were about a quarter too high, and absorption near the edge was often only half the measured."}, "notes": ["The onsets share the error of HSE06's gap. In our tests on 150 semiconductors to which it gave 1 to 4 eV, HSE06 missed the measured gap by 0.3 eV on average, and was up to about 1 eV too narrow in ionic ones.", "The remaining notes are on the crystal's structure and ground state.", "A real form can lie above another if it is made at high pressure or temperature. DFT can also misrank two forms, as r²SCAN puts rutile above anatase, and hcp Co above bcc."], "structure": {"cell": {"a": 3.269, "c": 30.083}, "sites": [["Sc", "3a", 0, 0, 0], ["Sc", "3b", 0, 0, 0.5], ["Al", "6c", 0, 0, 0.239], ["C", "6c", 0, 0, 0.1181], ["O", "6c", 0, 0, 0.3002]], "relaxed_in": "r²SCAN", "starting_structure": "a measured one from the Crystallography Open Database"}, "values": {"refractive_index_at_long_wavelengths": 2.62, "electronic_permittivity": 6.85, "refractive_index_at_589_nm": 2.87, "refractive_index_at_589_nm_by_polarisation": {"across c": 2.92, "along c": 2.76}, "birefringence_at_long_wavelengths": 0.105, "birefringence_at_589_nm": 0.163, "abbe_number": null, "onset_of_direct_absorption_at_1_per_μm_eV": 2.93, "onset_above_band_gap_eV": 1.75, "onset_of_direct_absorption_at_10_per_μm_eV": 3.0, "direct_absorption_at_589_nm_per_μm": 0, "efficiency_of_an_ideal_solar_cell_0.5_μm_thick_by_direct_absorption_percent": 2.9}, "ground_state": {"method": "r²SCAN", "program": "dft", "energy_above_hull_meV_per_atom": 15, "magnetic_order": "none"}, "notes_on_the_results": {"notes": ["Every transition is moved up by 0.97 eV, which makes the least direct gap 2.42 eV, as in HSE06. The band gap in HSE06 is 1.18 eV, and without phonons nothing is absorbed between the two.", "The transition across r²SCAN's least direct gap, at Γ, is weak: its Kane energy 2|p|²/m is 0.07 eV, as a mean over polarisations (0.01 across c and 0.18 along c). Several states lie at each end, and the Kane energy is summed over those at one end. The first transition at that point whose mean Kane energy is 1 eV or more lies 1.34 eV higher.", "Direct absorption that is under 1 per μm, but can still matter in a thick piece, begins at the least direct gap of 2.42 eV.", "The polarisations' onsets lie close together: their spread, from where one reaches 1 per μm to where all do, is 0.04 eV.", "Up to 9 eV, the mean ε₂, smoothed, has peaks of 7.7 at 3.2 eV, 9.8 at 3.9 eV and 8.3 at 7.1 eV.", "The mean index rises by 0.2810 from 656 to 486 nm, for an Abbe number of 6.6, which doesn't count, since the crystal absorbs at or near those wavelengths.", "Sunlight (AM1.5G) offers 40.7 mA/cm² above the band gap of 1.18 eV, of which a film 500 nm thick on a mirror, with no reflection at its front, absorbs 3.8 by direct transitions. With only the radiative loss of a perfect absorber with that gap, a film's efficiency would be 2.9%. With so indirect a gap a real film also absorbs with a phonon's help, as silicon does, and could be far more efficient.", "The remaining notes are on the crystal's structure and ground state.", "The crystal lies 15 meV per atom above another structure of this formula, one from the Materials Project in space group P6_3mc.", "At its size, the gap in r²SCAN is typically 20 to 40% too narrow, by our tests, and can be under half the real one."]}, "run_times": {"this_property": ["HSE06 single point with band energies (8 atoms, 169 k-points, bands at 2 k-points): 29 s on 16 vCPUs (AMD EPYC).", "r²SCAN single point with independent-particle optics, 2 runs (8 atoms, 432 k-points): 6 s (1 k-point for the optics, 21 empty bands) and 2.8 min (32 empty bands) on 4 vCPUs (AMD EPYC).", "Together these used 19 vCPU-minutes."]}}